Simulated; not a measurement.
{"formula": "Cr2VSe4", "space_group": "C2/m", "property": "magnetic ground state among collinear orders", "method": {"name": "r²SCAN", "program": "dft", "known_error": "On insulators without a U in our tests, it told rightly whether a magnet has a net moment or is an antiferromagnet in 124 of 135, missed measured ordered moments by 0.4 μB on average, and gave an order to 9 of 22 that really have none. Its competing phases and elements may have used one too. Put on one zero, their energies agreed within 0.13 meV per atom in nine of ten, but about one magnetic run in fifty ended in another state."}, "notes": ["The moments are spins alone, and a site's is that within a sphere whose radius is about 0.4 of its atom's shortest bond."], "caution": "Some of these results are doubtful; see the notes after them.", "values": {"magnetic_order": "antiferromagnetic", "kind_of_order_is_decided_in_this_method": true, "net_moment_μB_per_formula_unit": 0.0, "site_moments_μB": {"Cr": [2.8, -2.8], "V": [2.3, -2.3]}, "list_of_orders": [{"order": "the ground state's order (spins opposed in all of the Cr–V pairs at 3.15 Å, half of the Cr–Cr pairs at 3.54 Å, half of the Cr–V pairs at 4.62 Å, none at 4.83 Å and all of the Cr–Cr pairs at 5.71 Å)", "energy_meV_per_magnetic_atom": -14.7}, {"order": "spins opposed in all of the Cr–V pairs at 3.15 Å, half of the Cr–Cr pairs at 3.54 Å, half of the Cr–V pairs at 4.62 Å, none at 4.83 Å and none of the Cr–Cr pairs at 5.71 Å", "energy_meV_per_magnetic_atom": -9.1}, {"order": "spins opposed in all of the Cr–V pairs at 3.15 Å, none of the Cr–Cr pairs at 3.54 Å, all of the Cr–V pairs at 4.62 Å, all at 4.83 Å and all of the Cr–Cr pairs at 5.71 Å", "energy_meV_per_magnetic_atom": -0.2}, {"order": "parallel spins", "energy_meV_per_magnetic_atom": 0}, {"order": "Cr opposed to V (spins opposed in all of the Cr–V pairs at 3.15 Å, none of the Cr–Cr pairs at 3.54 Å, all of the Cr–V pairs at 4.62 Å, all at 4.83 Å and none of the Cr–Cr pairs at 5.71 Å)", "energy_meV_per_magnetic_atom": 13.9}]}, "structure": {"cell": {"a": 13.459, "b": 3.613, "c": 6.381, "beta": 117.82}, "sites": [["Cr", "4i", 0.2546, 0, 0.271], ["V", "2a", 0, 0, 0], ["Se", "4i", 0.1268, 0, 0.4579], ["Se", "4i", 0.367, 0, 0.0338]], "relaxed_in": "r²SCAN", "starting_structure": "a calculated one from the Open Quantum Materials Database"}, "ground_state": {"method": "r²SCAN", "program": "dft", "energy_above_hull_meV_per_atom": 0}, "notes_on_the_results": {"notes": ["By their coarse meshes of k-points, the list's energies can be several meV off.", "Spins are opposed in all of the Cr–V pairs at 3.03 Å and in half of the Cr–Cr pairs at 3.49 Å.", "This is the lowest state found from 13 collinear starts. The list's distances and energies, per Cr or V atom, are from rougher runs with fewer k-points, on the structure relaxed from parallel spins. With the two compared states relaxed and with the full k-points, this state lies 41 meV per Cr or V atom below parallel spins. The list leaves out further states, from +7.5 up. In the list, the states at 0 and +13.9 are metals.", "In its magnetic order, a distortion strains the crystal by up to 0.3% and shifts atoms by up to 0.03 Å, which is averaged out in the structure that is given.", "Without a U, the gap in r²SCAN of a compound with moments on an open d shell can be several times too narrow."]}}